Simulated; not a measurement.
{"formula": "La2NiTiO6", "space_group": "P2_1/c", "property": "pair of antisites", "of": {"defect": "Ni and Ti on each other's sites", "charge": 0}, "method": {"name": "r²SCAN+U (U = 2.4 eV on Ni and 1.4 eV on Ti) supercell, relaxed in a fixed cell", "program": "dft", "known_error": "It wasn't checked against measurement; in our tests larger cells changed it by up to 0.52 eV, and may change it by more where the two atoms aren't neighbours or leave their sites."}, "notes": ["Two nearby atoms of unlike elements, from among La, Ni and Ti, were exchanged in an antiferromagnetic supercell of 80 atoms that repeats every 11.1 Å, and all atoms were relaxed in the fixed cell.", "Only the neutral defect was calculated, though in a crystal with a gap a charged one may cost less.", "The remaining notes are on the crystal's structure and ground state.", "In our tests on oxides of divalent Mn or Ni, the gap in r²SCAN with a U was mostly too narrow, by up to 1.8 eV.", "r²SCAN+U can choose the wrong magnetic order, or give one to a crystal that really has none."], "caution": "Some of these results are doubtful; see the notes after them.", "values": {"energy_to_exchange_two_nearby_atoms_eV": 0.65}, "structure": {"cell": {"a": 5.552, "b": 5.588, "c": 9.622, "beta": 125.27}, "sites": [["La", "4e", 0.2422, 0.0353, 0.7492], ["Ni", "2a", 0, 0, 0], ["Ti", "2d", 0.5, 0, 0.5], ["O", "4e", 0.1808, 0.2066, 0.4596], ["O", "4e", 0.2521, 0.72, 0.4578], ["O", "4e", 0.3348, 0.0176, 0.2571]], "relaxed_in": "r²SCAN+U (U = 2.4 eV on Ni and 1.4 eV on Ti)", "starting_structure": "a calculated one from the Open Quantum Materials Database"}, "ground_state": {"method": "r²SCAN+U", "program": "dft", "energy_above_hull_meV_per_atom": 0, "magnetic_order": "antiferromagnetic"}, "notes_on_the_results": {"notes": ["The cheapest pair is Ni–Ti (3.94 Å), whose exchange takes 0.65 eV.", "The mean distance to the atoms that were nearest to each site goes from 2.07 to 1.97 Å with Ti on Ni's site (6 O) and from 1.96 to 2.06 Å with Ni on Ti's site (6 O).", "The exchanged atoms' moments: Ni +1.7 μB, against +1.7 on its own site. Each is counted in a sphere whose size follows the atom's shortest bond, so part of a change can come from that. The crystal's gap in r²SCAN+U is 3.50 eV, and the swap leaves 1.0 electrons in it, about 0.7 eV above the valence band, and 3.0 empty states in it, about 3.2 eV above the valence band. Further empty levels lie down to about 0.2 eV under the conduction band, and further filled levels lie up to about 0.3 eV above the valence band.", "With a U, electrons can settle in several states. Those beside the swap weren't fully searched, and no start moved an electron between atoms, so a lower state may have been missed.", "A learned potential (PET-OMat) gave DFT its first guesses, and found no other low minimum by pushing the atoms around this pair, leaving aside any in which it goes back. Also relaxed: Ni–Ti (3.93 Å), at the same energy. Further pairs were relaxed only with that potential, which puts La–Ni (3.25 Å), La–Ni (3.38 Å), La–Ni (3.57 Å) and 5 more higher, though it can misrank them."]}, "run_times": {"this_property": ["The learned potential PET-OMat, relaxations of a supercell with an antisite pair (80 atoms, 10 defect positions): 49 s on 16 vCPUs (AMD EPYC).", "r²SCAN+U relaxation in a fixed cell, 3 runs (80 atoms, 6 k-points, spin-polarised, 5 steps): 59 to 69 s each on 16 vCPUs (AMD EPYC), summing to 3.3 min.", "r²SCAN+U single point, 8 runs (80 atoms, spin-polarised): from 44 s (6 k-points) to 2.0 min (16 k-points) on 16 vCPUs, summing to 8.6 min.", "r²SCAN+U single point, 2 runs (40 atoms, spin-polarised): 69 s (12 k-points) and 1.7 min (32 k-points) on 4 vCPUs (Intel Xeon Platinum 8488C).", "Together these used 3.6 vCPU-hours.", "Its runs, timed or not, include those on the perfect crystal."]}}